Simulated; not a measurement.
{"formula": "Cs2CeBi2S6", "space_group": "C2/m", "property": "Bader charges", "method": {"name": "r²SCAN+rVV10, with Bader's analysis of the density", "program": "our DFT code", "known_error": "In our tests on over 100 crystals, our DFT code's and VASP's mean charges of an element differed by 0.01 e in the median, and by about 0.3 e at most, in perchlorates, where our DFT code's match a calculation with all the electrons."}, "notes": ["A Bader charge is not an oxidation state: in a salt it's usually smaller, and in an alloy it also counts how the atoms share the space.", "Our own script averages the atoms' charges, and gives any maximum of the density on a bond between two like atoms of a non-metal or metalloid to those atoms.", "The values leave out spin–orbit coupling.", "The remaining notes are on the crystal's structure and ground state.", "r²SCAN leaves the 4f electron of trivalent Ce at the Fermi level, which can make an insulator a metal. A partly filled 4f shell has several states in r²SCAN, and a calculation can end in one that is up to 0.1 eV per atom above the lowest."], "caution": "The crystal's structure or ground state is in some doubt; see the notes after the results.", "structure": {"cell": {"a": 7.072, "b": 12.265, "c": 8.535, "beta": 106.67}, "sites": [["Cs", "4g", 0, 0.1697, 0], ["Ce", "2c", 0, 0, 0.5], ["Bi", "4h", 0, 0.3326, 0.5], ["S", "4i", 0.2593, 0, 0.3162], ["S", "8j", 0.2255, 0.1626, 0.6842]], "relaxed_in": "r²SCAN+rVV10", "starting_structure": "a calculated one from the Alexandria database"}, "values": {"mean_charges_e": {"Cs": 0.82, "Ce": 1.96, "Bi": 1.38, "S": -1.06}, "mean_basin_volumes_Å3": {"Cs": 37.8, "Ce": 18.7, "Bi": 22.1, "S": 32.9}}, "ground_state": {"method": "r²SCAN+rVV10", "program": "our DFT code", "energy_above_hull_meV_per_atom": 9, "magnetic_order": "none"}, "notes_on_the_results": {"notes": ["The basins leave out 5% of the cell, where the density is under 0.001 electrons per bohr³.", "The remaining notes are on the crystal's structure and ground state.", "Spin–orbit coupling narrows the gap in r²SCAN+rVV10 little, if at all. In our tests on such compounds of Pb, Bi or Po, that gap was typically 20 to 30% narrower than HSE06's, which may itself be too wide.", "Its Ce comes out tetravalent, with no moment, which is doubtful in a compound without N, O, F or Cl: in our tests Ce was trivalent in all 30 such compounds that had a gap and a measured structure, though most of their formulas ask for that. So the real crystal, if it exists, may have moments on Ce, and then a narrower gap or none, whatever the method's usual error."]}, "run_times": {"this_property": ["Our DFT code, r²SCAN+rVV10 single point with Bader charges (11 atoms, 108 k-points): 12 s on 16 vCPUs (AMD EPYC)."]}}